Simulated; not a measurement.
{"formula": "CsAu2F7", "space_group": "C2/c", "property": "refractive index and optical absorption", "method": {"name": "r²SCAN by independent particles, moved to HSE06's gap, without excitons, local fields, phonons or spin–orbit coupling", "program": "dft", "known_error": "In our tests on 54 crystals with direct gaps over 1.2 eV, it missed the refractive index measured below the gap by 3% on average, while Abbe numbers were about a quarter too high, and absorption near the edge was often only half the measured."}, "notes": ["If p, d or f levels of Au form a band edge, spin–orbit coupling mixes them, which can brighten a weak or forbidden transition, though not one that parity forbids, and can shrink the spread between polarisations.", "If this gap lies between the filled and the empty d levels of Au, excitations within that shell can absorb light far below it.", "The onsets share the error of HSE06's gap. In our one test on a compound with trivalent Cu, Ag or Au, the mixed-valent AgO, HSE06's gap was a few tenths of an eV narrower than the measured one, though it often overstates other metals' gaps between d levels.", "Coordinates of k are in the reciprocal axes of the conventional cell.", "The remaining notes are on the crystal's structure and ground state.", "In our tests on compounds of Rh, Ir, Pd, Pt or Au with oxygen or a halogen, the gap in r²SCAN was typically 30 to 50% narrower than HSE06's, which may itself be too wide.", "With spin–orbit coupling a gap in r²SCAN is usually too narrow, so it needn't be nearer the real one than the gap without."], "caution": "Some of these results are doubtful; see the notes after them.", "structure": {"cell": {"a": 11.452, "b": 10.803, "c": 7.464, "beta": 125.14}, "sites": [["Cs", "4e", 0, 0.193, 0.25], ["Au", "8f", 0.1868, 0.3999, 0.8533], ["F", "4e", 0, 0.6805, 0.25], ["F", "8f", 0.1322, 0.0333, 0.0486], ["F", "8f", 0.1421, 0.453, 0.4478], ["F", "8f", 0.2328, 0.2509, 0.7628]], "relaxed_in": "r²SCAN", "starting_structure": "a calculated one from the Materials Project"}, "values": {"refractive_index_at_long_wavelengths": 1.63, "electronic_permittivity": 2.65, "refractive_index_at_589_nm": 1.65, "refractive_index_at_589_nm_by_polarisation": {"nearly perpendicular to the ab plane": 1.53, "along b": 1.69, "at 8° from a": 1.73}, "birefringence_at_long_wavelengths": 0.182, "birefringence_at_589_nm": 0.2, "abbe_number": 34, "onset_of_direct_absorption_at_1_per_μm_eV": 4.2, "onset_above_band_gap_eV": 0.19, "onset_of_direct_absorption_at_10_per_μm_eV": 5.05, "direct_absorption_at_589_nm_per_μm": 0, "efficiency_of_an_ideal_solar_cell_0.5_μm_thick_by_direct_absorption_percent": 0.0}, "ground_state": {"method": "r²SCAN", "program": "dft", "energy_above_hull_meV_per_atom": 0, "magnetic_order": "none"}, "notes_on_the_results": {"notes": ["Every transition is moved up by 1.62 eV, which makes the least direct gap 4.05 eV, as in HSE06. The band gap in HSE06 is 4.01 eV, and without phonons nothing is absorbed between the two.", "The transition across r²SCAN's least direct gap, at a point near k = (0.5, 0, −0.09), is forbidden or nearly so: its Kane energy 2|p|²/m is under 0.01 eV. No transition at that point up to 3.0 eV higher has a mean Kane energy of 1 eV.", "Some polarisation reaches 1 per μm at 4.15 eV, and at 4.28 eV all of them do, a spread of 0.13 eV. The first polarisation lies at 7° from c and the last perpendicular to the bc plane, 84° apart. In between, the strongest absorption falls back to 1.6 per μm, at 4.24 eV.", "Up to 11 eV, the mean ε₂, smoothed, has 5 peaks, of which the lowest in energy and the most prominent are 0.62 at 5.1 eV, 1.1 at 5.9 eV, 2.0 at 7.0 eV and 7.4 at 7.6 eV.", "Spin–orbit coupling, which is left out, narrows the least direct gap by 0.11 eV, and may move the onsets by as much.", "In hindsight, the test on AgO probably shows no error of HSE06's."]}, "run_times": {"this_property": ["HSE06 single point with band energies (20 atoms, 3×3×3 k-mesh, bands at 9 k-points): 42 s on 16 vCPUs (AMD EPYC).", "r²SCAN single point with independent-particle optics, 2 runs (20 atoms, 45 k-points): 28 s (1 k-point for the optics, 32 empty bands) and 8.0 min (74 empty bands) on 4 vCPUs (AMD EPYC).", "Together these used 45 vCPU-minutes."]}}